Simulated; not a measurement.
{"formula": "Bi2N2Se3", "space_group": "P-1", "property": "refractive index and optical absorption", "method": {"name": "r²SCAN+rVV10 by independent particles, moved to HSE06's gap, without excitons, local fields, phonons or spin–orbit coupling", "program": "dft", "known_error": "In our test on PbTe, whose gap spin–orbit coupling nearly closes, this method falsely made it a solar cell of 28% efficiency."}, "notes": ["Local fields would lower the index and the absorption most for light polarised perpendicular to its layers. In our tests on four layered semiconductors, that index less the one within the layers was 0.2 to 0.6 too high, so a large birefringence may be half the real one, and a small one many times too small or of the wrong sign. If p, d or f levels of Bi form a band edge, spin–orbit coupling mixes them, which can shrink the spread between polarisations.", "The onsets share the error of HSE06's gap. In our tests on 56 compounds of Tl, Pb or Bi, HSE06 without spin–orbit coupling missed the measured gap by 0.5 eV on average, and was usually too wide.", "Coordinates of k are in the reciprocal axes of the conventional cell.", "The remaining notes are on the crystal's structure and ground state.", "The ground state's two gaps alone don't show whether spin–orbit coupling has inverted the bands.", "Without spin–orbit coupling, the gap in r²SCAN+rVV10 of a compound of Pb, Bi or Po can be far wider than the real one, as it is in PbTe and Bi₂Te₃.", "With spin–orbit coupling a gap in r²SCAN+rVV10 is usually too narrow, unless the bands are inverted, so it needn't be nearer the real one than the gap without."], "caution": "Some of these results are doubtful; see the notes after them.", "structure": {"cell": {"a": 4.153, "b": 7.114, "c": 7.87, "alpha": 79.33, "beta": 61.7, "gamma": 73.01}, "sites": [["Bi", "2i", 0.4605, 0.2881, 0.8834], ["N", "2i", 0.4584, 0.952, 0.471], ["Se", "1a", 0, 0, 0], ["Se", "2i", 0.0693, 0.4289, 0.2404]], "relaxed_in": "r²SCAN+rVV10", "starting_structure": "a calculated one from the Alexandria database"}, "values": {"refractive_index_at_long_wavelengths": 3.29, "electronic_permittivity": 11.2, "refractive_index_at_589_nm": 4.81, "refractive_index_at_589_nm_by_polarisation": {"nearly perpendicular to the ab plane": 2.81, "nearly perpendicular to the ac plane": 5.42, "at 4° from a": 6.18}, "birefringence_at_long_wavelengths": 1.322, "birefringence_at_589_nm": 3.366, "abbe_number": null, "onset_of_direct_absorption_at_1_per_μm_eV": 1.58, "onset_above_band_gap_eV": 0.32, "onset_of_direct_absorption_at_10_per_μm_eV": 2.07, "direct_absorption_at_589_nm_per_μm": 12, "efficiency_of_an_ideal_solar_cell_0.5_μm_thick_by_direct_absorption_percent": 23.0}, "ground_state": {"method": "r²SCAN+rVV10", "program": "dft", "energy_above_hull_meV_per_atom": 103, "magnetic_order": "none"}, "notes_on_the_results": {"notes": ["Spin–orbit coupling takes much of HSE06's gap, so this spectrum, which lacks it, may be far from the real one.", "Every transition is moved up by 0.24 eV, which makes the least direct gap 1.54 eV, as in HSE06. The band gap in HSE06 is 1.26 eV, and without phonons nothing is absorbed between the two.", "The transition across r²SCAN+rVV10's least direct gap, at the zone-boundary point k = (0, 0.5, 0.5), is allowed: its Kane energy 2|p|²/m is 2.50 eV, as a mean over polarisations.", "Some polarisation reaches 1 per μm at 1.55 eV, and at 2.00 eV all of them do, a spread of 0.45 eV. The first polarisation lies nearly perpendicular to the ac plane and the last at 30° from c, 84° apart.", "Up to 9 eV, the mean ε₂, smoothed by 0.1 eV, has peaks of 23 at 2.5 eV and 6.1 at 5.5 eV.", "Light of 589 nm lies above the direct gap, so the index there is the real part of a complex one, which we haven't tested and which can change fast with the wavelength. The mean index doesn't rise from 656 nm to 486, where it is 4.35 and 4.24, so it has no Abbe number.", "The mean indices, the absorption, its onsets and the efficiency are from n and k averaged over the three principal polarisations, whose permittivities are the eigenvalues of the complex tensor. The electronic permittivity is the mean of those eigenvalues in the static limit, and so needn't be the mean index squared. At 589 nm the three polarisations have indices of 2.82, 5.42 and 6.18, and coefficients 4πk/λ of 3.6, 13 and 20 per μm. The onsets that are given for single polarisations are for linear ones, which needn't be these. Where the polarisations differ much, a real film or powder can be far from their mean, depending on its grains' size and orientation.", "Sunlight (AM1.5G) offers 36.9 mA/cm² above the band gap of 1.26 eV, of which a film 500 nm thick on a mirror, with no reflection at its front, absorbs 26.0 by direct transitions. With only the radiative loss of a perfect absorber with that gap, a film's efficiency would be 23.0%.", "Spin–orbit coupling, which is left out, narrows the least direct gap by 0.98 eV, and may move the onsets by as much. A solar cell's efficiency could be far from this one.", "The remaining notes are on the crystal's structure and ground state.", "The crystal's relaxation moved far from the starting structure."]}, "run_times": {"this_property": ["HSE06 single point with band energies (7 atoms, 84 k-points, bands at 7 k-points): 18 s on 16 vCPUs (AMD EPYC).", "r²SCAN+rVV10 single point with independent-particle optics (7 atoms, 168 k-points, 84-point k-mesh for the optics, 80 bands, k·p interpolation between the k-points): 20 s on 16 vCPUs (AMD EPYC).", "r²SCAN+rVV10 single point with independent-particle optics (7 atoms, 168 k-points, 1 k-point for the optics, 12 empty bands): 16 s on 16 vCPUs (AMD EPYC).", "Together these used 14 vCPU-minutes."]}}